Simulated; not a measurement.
{"formula": "Ga2AlN3", "space_group": "Imm2", "property": "self-trapping of a carrier as a small polaron", "of": {"carrier": "hole"}, "method": {"name": "r²SCAN supercell at one k-point, searched from several distortions in PBEsol, with the carrier's self-interaction avoided by taking its energy from an orbital of the distorted, neutral cell and its forces from a run with a twentieth of it", "program": "VASP 6.6.1, with our DFT code for the permittivities", "known_error": "In 34 cases in oxides and halides, of which only three were free holes, it agreed with measurement on whether a carrier traps itself."}, "notes": ["A starting distortion around a single atom was calculated for N, and for no other element.", "The remaining notes are on the crystal's structure and ground state.", "The gap in r²SCAN is typically 20 to 30% too narrow, by our tests."], "structure": {"cell": {"a": 3.151, "b": 9.453, "c": 4.451}, "sites": [["Ga", "4d", 0, 0.3341, 0], ["Al", "2a", 0, 0, 0.0011], ["N", "2b", 0, 0.5, 0.7377], ["N", "4d", 0, 0.1627, 0.7565]], "relaxed_in": "r²SCAN", "starting_structure": "a calculated one from the Alexandria database"}, "values": {"trapping_energy_eV": 0.0}, "ground_state": {"method": "r²SCAN", "program": "our DFT code", "energy_above_hull_meV_per_atom": 13, "magnetic_order": "none"}, "notes_on_the_results": {"notes": ["The supercell has 72 atoms, and its images lie 9.5 Å apart. In that cell, at one mean-value k-point, away from Γ, VASP relaxed two starting distortions with PBEsol, in which none bound the hole, and then the likeliest of them with r²SCAN. In r²SCAN, at that k-point, the undistorted cell's highest filled orbital is 82% on N and 17% on Ga, counting only what lies within spheres about the atoms.", "No self-trapped hole was found. From the likeliest starting structure it spread too far to count as localised in both functionals, even when the forces that it exerts on the atoms were artificially increased. So the trapping energy is given as 0. A large polaron, wider than the cell, isn't ruled out."]}, "run_times": {"this_property": ["Our DFT code, r²SCAN single point (6 atoms, 135 k-points): 6 s on 4 vCPUs (Intel Xeon Platinum 8488C).", "Our DFT code, r²SCAN DFPT Γ-point phonons, permittivity and Born charges with their ground state (6 atoms, 240 k-points, further k-points of its own for the field's response): 40 s on 4 vCPUs (Intel Xeon 6975P-C).", "pydefect, finite-size charge corrections, 3 runs: 2 to 3 s each on 4 vCPUs, summing to 7 s."]}}